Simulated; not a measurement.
{"formula": "Ba4SeS3", "space_group": "Cmmm", "property": "point defect", "of": {"defect": "V on Ba's site", "site": ["Ba", "4j", 0, 0.2473, 0.5]}, "method": {"name": "r²SCAN+rVV10 supercell at one k-point, searched from several starting structures in PBEsol, corrected for its size, and set against HSE06's band edges", "program": "VASP 6.6.1, with our DFT code for the band edges and the permittivity, and pydefect 0.10.1 for the correction", "known_error": "Twenty-nine levels of Ti to Cu, nearly all in tetrahedral semiconductors, were 0.2 eV from measured ones on average, but both in gaps of over 3.5 eV were 0.8 too high; formation energies were 0.5 eV off for Schottky and Frenkel pairs, nearly all in halides, and a like calculation of neutral oxygen vacancies was 0.8 eV off."}, "notes": ["The remaining notes are on the crystal's structure and ground state.", "The gap in r²SCAN+rVV10 is typically 20 to 30% too narrow, by our tests."], "caution": "Some of these results are doubtful; see the notes after them.", "values": {"host_band_gap_eV": 2.99, "stable_charges": [3, 2, 1, 0], "transition_levels": [{"charges": "+3/+2", "above_valence_band_eV": 0.03, "below_conduction_band_eV": 2.96}, {"charges": "+2/+1", "above_valence_band_eV": 0.94, "below_conduction_band_eV": 2.05}, {"charges": "+1/0", "above_valence_band_eV": 1.75, "below_conduction_band_eV": 1.25}], "formation_energy_with_fermi_level_at_valence_band_top_eV": {"+4": -0.27, "+3": -0.57, "+2": -0.54, "+1": 0.4, "0": 2.15}, "formation_energy_with_fermi_level_in_mid_gap_eV": 1.9, "growth_for_these_energies": {"favours_the_defect": "most", "chemical_potentials_from_elements_at_0_K_eV": {"V": 0.0, "Ba": -2.22}, "in_equilibrium_with": ["the phases into which the crystal would decompose, in its place", "solid BaS from the Materials Project", "solid VS from the Materials Project"]}, "unpaired_electrons": {"+3": 0, "+2": 1, "+1": 2, "0": 3}, "capture_of_a_carrier": {"charge_before": 0, "captures": "hole", "zero_phonon_line_eV": 1.75, "relaxation_energy_eV": 0.92, "mean_phonon_energy_meV": 22, "huang_rhys_factor": 41.7, "classical_barrier_to_nonradiative_capture_eV": 0.19, "emission_peak_if_radiative_eV": 0.83, "emission_width_at_300_K_eV": 0.53}}, "structure": {"cell": {"a": 9.118, "b": 12.894, "c": 4.558}, "sites": [["Ba", "4g", 0.2446, 0, 0], ["Ba", "4j", 0, 0.2473, 0.5], ["Se", "2c", 0.5, 0, 0.5], ["S", "2d", 0, 0, 0.5], ["S", "4e", 0.25, 0.25, 0]], "relaxed_in": "r²SCAN+rVV10", "starting_structure": "a calculated one from the Alexandria database"}, "ground_state": {"method": "r²SCAN+rVV10", "program": "our DFT code", "energy_above_hull_meV_per_atom": 5, "magnetic_order": "none"}, "notes_on_the_results": {"notes": ["Charges from +4 to −1 were calculated, in a supercell of 48 atoms whose images lie 12.1 Å apart. There, at one mean-value k-point, away from Γ, VASP relaxed 33 defect structures with PBEsol, and then, with r²SCAN+rVV10, the best at each charge that the defect held. A relaxation stops, often at its first step in the second functional, once it is predicted to gain under 4 meV more in the first or 8 meV in the second, and that gain is counted. One that runs out of steps may have up to 50 meV left. The size correction (after Kumagai and Oba) uses a static permittivity of 12.7. Of two sites it is on the one that is lowest at a charge of +3, by 0.16 eV in PBEsol. Its other charges were started only there, and on another site its levels may differ.", "Aligned by the mean electrostatic potential, HSE06's valence-band top lies 0.37 eV below r²SCAN+rVV10's, and its conduction-band bottom 0.29 eV above r²SCAN+rVV10's, whose gap is 2.33 eV with the supercell's settings. Unless it is said below, a deep level stays put while those edges move, so its depth changes by that edge's shift.", "At a charge of +3, it has 5 S at 2.21 to 2.41 Å, where Ba had 5 S at 3.19 to 3.22 Å and 1 Se at 3.26 Å (of which 1 Se is now 4.01 Å away), and lies 0.5 Å off the site, and 4 S atoms have moved 0.9 to 1.0 Å towards the defect's site. At a charge of +2, with one unpaired electron and 88% of the atoms' spin on one V, it has 4 S at 2.24 to 2.29 Å, where Ba had 5 S at 3.19 to 3.22 Å and 1 Se at 3.26 Å (of which 1 Se is now 4.12 Å away and 1 S is now 4.23 Å away), and lies 0.9 Å off the site, and 2 S atoms have moved 1.1 Å towards the defect's site. At a charge of +1, with two unpaired electrons and 94% of the atoms' spin on one V, it has 4 S at 2.39 to 2.42 Å, where Ba had 5 S at 3.19 to 3.22 Å and 1 Se at 3.26 Å (of which 1 Se is now 3.98 Å away and 1 S is now 4.10 Å away), and lies 0.7 Å off the site, and 2 S atoms have moved 0.9 Å towards the defect's site. At a charge of 0, with three unpaired electrons and 97% of the atoms' spin on one V, it has 4 S at 2.59 to 2.73 Å, where Ba had 5 S at 3.19 to 3.22 Å and 1 Se at 3.26 Å (of which 1 Se is now 3.59 Å away and 1 S is now 3.80 Å away), and lies 0.5 Å off the site.", "These energies put the crystal 5 meV per atom above its competing phases of other formulas, which is within the functional's error, so it is taken as level with them, which narrows the chemical potentials' range or fixes them.", "At a charge of 0 the defect can capture a hole from the valence-band top, which frees 1.75 eV. The atoms then move, by 5.4 amu^½ Å in mass-weighted distance, and give 0.92 eV to phonons, so the emission peaks at 0.83 eV. Of that relaxation, 0.21 eV is the correction for the cell's size, mostly for the ions' polarisation beyond it. The motion and its forces are only those within the cell. By the forces that set off that motion, the phonons' mean energy is 22 meV, and so the Huang–Rhys factor is 42. That makes the band 0.33 eV wide at half its height in the cold, and 0.53 eV at 300 K. The two states' parabolas cross 0.19 eV up, which is the classical barrier to capture without light. Any error in HSE06's gap passes into these energies. Stiff modes rule the phonons' mean energy, so the Huang–Rhys factor is a lower bound. This isn't the light of a transition within V's own d or f shells, which wasn't calculated. In our tests in GaN, this method's emission peaks were 0.15 to 0.9 eV too low.", "Where V has a partly filled d or f shell, its levels are less sure, since r²SCAN misplaces such a shell. That near the valence-band top, and at so high a charge, (+3/+2) may not lie in the gap at all, given the error of the correction for the cell's size.", "With the Fermi level less than 0.27 eV above the valence-band top its energy is below zero, so it would form until it had pushed the Fermi level back.", "At a charge of +4, where it isn't stable, the last carriers may be the band's own, which only so small a cell holds near the defect. The size correction reaches 1.7 eV, so the energy at a charge of +4 is less sure. The level (+3/+2) lies inside r²SCAN's own valence band, and would leave the gap if it moved with that edge to HSE06's. Only the nearest neighbours are listed, so longer bonds may be left out. HSE06 often makes so wide a gap too narrow, by a few tenths of an eV or, in the widest, by over 2 eV, so levels may lie further from one edge or both than is given, and one just inside the true gap may be missed. The edges' error also passes into the formation energies of charged states, and of those with a shallow or localised carrier."]}, "run_times": {"this_property": ["Our DFT code, r²SCAN single point, 2 runs (8 atoms): 7 s (32 k-points) and 11 s (128 k-points) on 4 vCPUs (AMD EPYC).", "Our DFT code, r²SCAN single point with band energies, 2 runs (8 atoms, 32 k-points): 9 s (bands at 15 k-points) and 15 s (bands at 63 k-points) on 4 vCPUs (AMD EPYC).", "Our DFT code, HSE06 single point with band energies (8 atoms, 45 k-points, bands at 3 k-points): 53 s on 16 vCPUs (Intel Xeon).", "Our DFT code, r²SCAN single point with band energies (8 atoms, 105 k-points, bands at 4 k-points): 14 s on 4 vCPUs (Intel Xeon).", "Our DFT code, r²SCAN DFPT Γ-point phonons, permittivity and Born charges with their ground state (8 atoms, 54 k-points, further k-points of its own for the field's response): 37 s on 16 vCPUs (Intel Xeon).", "pydefect, finite-size charge corrections, 36 runs: 1 to 4 s each on 4 vCPUs, summing to 81 s.", "Its runs, timed or not, include those on the perfect crystal, and any on an element, but not those behind its hull of competing phases."]}}